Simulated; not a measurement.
{"formula": "La2Hf2O7", "space_group": "Fd-3m", "property": "lattice thermal conductivity", "of": {"temperature_K": 600}, "method": {"name": "the phonons' Boltzmann equation with three-phonon, four-phonon and isotope scattering, and wave-like tunnelling between branches, on forces from r²SCAN", "program": "The DFT code, phono3py 4.13 and FourPhonon 1.3, with our own scripts for the force constants", "known_error": "In our tests near 300 K, some in PBEsol, crystals that were too anharmonic for this method or had imaginary modes came out at 0.3 to 4 times the measured value."}, "notes": ["The crystal is taken as perfectly ordered, and any mixing of its elements on one kind of site, as in a solid solution, would usually lower the conductivity, and greatly if their masses differ widely.", "Wavevectors q are in the reciprocal axes of the conventional cell.", "The values leave out spin–orbit coupling.", "The remaining notes are on the crystal's structure and ground state.", "The gap in r²SCAN is typically 20 to 30% too narrow, by our tests."], "caution": "Some of these results are doubtful; see the notes after them.", "values": {"conductivity_W_per_m_K": null}, "structure": {"origin_choice": 2, "cell": {"a": 10.773}, "sites": [["La", "16c", 0, 0, 0], ["Hf", "16d", 0.5, 0.5, 0.5], ["O", "8a", 0.125, 0.125, 0.125], ["O", "48f", 0.42, 0.125, 0.125]], "relaxed_in": "r²SCAN", "starting_structure": "a calculated one from the Materials Project"}, "ground_state": {"method": "r²SCAN", "program": "dft", "energy_above_hull_meV_per_atom": 0, "magnetic_order": "none"}, "notes_on_the_results": {"notes": ["The conductivity isn't settled, since at 600 K the calculated widths of its phonons are on average 9.2% of their frequencies, and we trust this perturbation theory only up to 8%. The fitted force constants give no imaginary phonon.", "The solution itself came to 1.68 W/(m K), as a mean over directions. That and the figures below may be far off, and count as no values. In our tests, crystals that were too anharmonic mostly came out at 0.4 to 0.9 times their measured conductivities, but CuI at 4 times. The force constants were fitted to the forces in 32 randomly displaced supercells, with Born charges found by perturbation theory with r²SCAN.", "The heat capacity is 2.75 MJ/(m³ K). In displacements as large as classical thermal motion's, the cubic forces are 20% of the harmonic ones. The strongest bonds set that figure, which says little of a loosely held atom. Over all the modes, most of which carry little heat, the phonons' widths are on average 9.2% of their frequencies. Four-phonon collisions make 26% of the scattering of those that carry the heat.", "Half of the heat is carried by phonons below 54 cm⁻¹, and nine tenths below 287, in a spectrum that reaches 757. Half is carried by free paths of over 7.4 nm, in modes that hold 0.55% of the heat capacity. Half is carried by phonons that are faster than 3.1 km/s, and half by those that live longer than 1.7 ps. These medians follow whichever modes still carry the heat, so more scattering can raise them.", "By frequency, in steps of 50 cm⁻¹ from zero, the shares of the heat are 47, 17, 13, 5, 3, 4 and 5%, with 4% above 350. By branch, counted from the lowest at each wavevector, the first 6 carry 21, 23, 10, 1, 1 and 7%, and the other 60 together 38%.", "These are the 8 modes with the largest shares of the heat on this mesh of 343 wavevectors, each with its number of equivalent wavevectors, its frequency, speed and lifetime, and their joint share: branch 2 at q = (1/7, 1/7, 1/7), ×8, 25 cm⁻¹, 3.1 km/s, 18 ps, 10.1%; branch 1 at q = (1/7, 1/7, 1/7), ×8, 25 cm⁻¹, 3.1 km/s, 18 ps, 10.1%; branch 3 at q = (1/7, 1/7, 1/7), ×8, 47 cm⁻¹, 6.0 km/s, 3.0 ps, 6.1%; branch 1 at q = (2/7, 2/7, 0), ×12, 39 cm⁻¹, 2.6 km/s, 9.5 ps, 4.3%; branch 2 at q = (3/7, 1/7, 1/7), ×24, 47 cm⁻¹, 2.7 km/s, 4.8 ps, 4.2%; branch 6 at q = (3/7, 1/7, 1/7), ×24, 85 cm⁻¹, 5.0 km/s, 1.4 ps, 4.1%; branch 2 at q = (2/7, 2/7, 0), ×12, 42 cm⁻¹, 3.1 km/s, 6.4 ps, 4.0%; branch 6 at q = (2/7, 2/7, 0), ×12, 74 cm⁻¹, 5.4 km/s, 1.6 ps, 3.0%. The modes nearest Γ also stand for the longer waves that the mesh misses, so their shares, and those of the lowest frequencies, depend on the mesh. The four-phonon rates are sampled at random, so the lifetime and share of a mode that is scattered mostly that way can be far off.", "It would be 29% higher without four-phonon scattering, the same with one isotope of each element, and 1% higher by relaxation times. Tunnelling between modes gives 41% of it, or 0.68 W/(m K), which is left out of the shares of the heat above. Tunnelling isn't calculated again for any figure in grains, with one isotope or without four-phonon scattering. Our own correction for the longest sound waves, which phono3py's mesh samples poorly, gives 10% of the conductivity. In grains of 100 nm, whose walls scatter every phonon, it is 1.52 W/(m K), or 90% as much.", "At 600 K its phonons are strongly damped. Heat then also shifts their frequencies, which is left out, and can change the value by a third or more.", "A separate calculation of its harmonic spectrum, by frozen waves, found no imaginary mode at its own wavevectors.", "The remaining notes are on the crystal's structure and ground state.", "Learned potentials relaxed some other structures of this formula and put them higher, and DFT didn't calculate them, so one may still be lower."]}, "run_times": {"this_property": ["Drawing of randomly displaced supercells: 1 s on 4 vCPUs (Intel Xeon).", "r²SCAN single point, 24 runs: from 12 s (110 atoms, 2 k-points) to 37 s (110 atoms, 2×2×2 k-mesh) on 16 vCPUs (AMD EPYC), summing to 7.5 min.", "r²SCAN single point, 12 runs: from 23 s (66 atoms, 4 k-points) to 54 s (88 atoms, 2 k-points) on 4 vCPUs, summing to 7.8 min.", "r²SCAN DFPT permittivity and Born charges with their ground state (22 atoms, 3×3×3 k-mesh, 3×3×3 k-mesh for the density and further k-points of its own for the field's response): 11 s on 16 vCPUs (AMD EPYC).", "phono3py and FourPhonon, phonon Boltzmann transport with three-phonon scattering and randomly sampled four-phonon processes, after a fit of force constants to given forces (22 atoms, 343 three-phonon q-points): 75 s on 16 vCPUs (AMD EPYC).", "Together these used 2.9 vCPU-hours."]}}